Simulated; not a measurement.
{"formula": "BaLaMg2In2", "space_group": "P-3m1", "property": "Bader charges", "method": {"name": "r²SCAN, with Bader's analysis of the density", "program": "our DFT code", "known_error": "In our tests on over 100 crystals, our DFT code's and VASP's mean charges of an element differed by 0.01 e in the median, and by about 0.3 e at most, in perchlorates, where our DFT code's match a calculation with all the electrons."}, "notes": ["A Bader charge is not an oxidation state: in a salt it's usually smaller, and in an alloy it also counts how the atoms share the space.", "Our own script averages the atoms' charges, and gives any maximum of the density on a bond between two like atoms of a non-metal or metalloid to those atoms.", "Electrons between the atoms, as in an electride, count as an atom's unless the density has a maximum there."], "structure": {"cell": {"a": 5.135, "c": 8.465}, "sites": [["Ba", "1a", 0, 0, 0], ["La", "1b", 0, 0, 0.5], ["Mg", "2d", "1/3", "2/3", 0.3102], ["In", "2d", "1/3", "2/3", 0.7036]], "relaxed_in": "r²SCAN", "starting_structure": "a calculated one from the Alexandria database"}, "values": {"mean_charges_e": {"Ba": 1.24, "La": 1.12, "Mg": 1.16, "In": -2.34}, "mean_basin_volumes_Å3": {"Ba": 33.8, "La": 26.9, "Mg": 12.5, "In": 53.8}}, "ground_state": {"method": "r²SCAN", "program": "our DFT code", "energy_above_hull_meV_per_atom": 6, "magnetic_order": "none"}, "run_times": {"this_property": ["Our DFT code, r²SCAN single point with Bader charges (6 atoms, 576 k-points): 17 s on 4 vCPUs (AMD EPYC)."]}}